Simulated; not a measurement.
{"formula": "K2TlCd2F7", "space_group": "I4/mmm", "property": "relaxed structure and formation energy", "method": {"name": "r²SCAN", "program": "our DFT code", "known_error": "On oxides and halides in our tests, it missed measured formation enthalpies by 0.07 eV per atom and volumes by 1% on average. Its competing phases and elements may have used any of our builds. Put on one zero, their energies agreed within 0.13 meV per atom in nine of ten, but about one magnetic run in fifty ended in another state."}, "notes": ["A learned potential took the relaxation's first steps, and DFT finished it. No distortion of lower symmetry was looked for, except any that an order of spins or orbitals brings, so the crystal may be unstable against one.", "The values with spin–orbit coupling rest on a further run, with no atom moved. All the others leave it out. In our tests on six compounds, our DFT code and VASP differed by 0.01 eV per atom on average in the coupling's effect on the formation energy.", "The hull is built from a list of measured and predicted phases of these elements, in the same method. Most of those were relaxed by a learned potential and then loosely by DFT, which in a few left the potential's cell as it was.", "Without spin–orbit coupling, which lowers free atoms of Tl, Pb, Bi and Po, the cohesive energy is too high.", "A label such as F1 counts that element's sites, in the structure's order.", "The formation energy is relative to bcc K, hcp Tl, hcp Cd and F₂ molecules.", "Our list of phases has no other structure of this formula, so none was compared.", "Without spin–orbit coupling, the gap in r²SCAN of a halide of Tl or Pb is typically about 10% too narrow.", "With spin–orbit coupling a gap in r²SCAN is usually too narrow, so it needn't be nearer the real one than the gap without."], "structure": {"cell": {"a": 4.398, "c": 21.972}, "sites": [["K", "4e", 0, 0, 0.1846], ["Tl", "2a", 0, 0, 0], ["Cd", "4e", 0, 0, 0.399], ["F", "2b", 0, 0, 0.5], ["F", "4e", 0, 0, 0.2997], ["F", "8g", 0, 0.5, 0.0998]], "relaxed_in": "r²SCAN", "before_relaxation": {"source": "a calculated one from the Alexandria database", "space_group": "I4/mmm", "cell": {"a": 4.486, "c": 22.336}, "sites": [["K", "4e", 0, 0, 0.1853], ["Tl", "2a", 0, 0, 0], ["Cd", "4e", 0, 0, 0.3988], ["F", "2b", 0, 0, 0.5], ["F", "4e", 0, 0, 0.2996], ["F", "8g", 0, 0.5, 0.1001]]}}, "values": {"formation_energy_eV_per_atom": -2.543, "energy_above_hull_meV_per_atom": 26, "cohesive_energy_eV_per_atom": 3.55, "band_gap_eV": 4.55, "gap_is_direct": false, "least_direct_gap_eV": 4.87, "density_g_per_cm3": 5.0, "volume_Å3_per_atom": 17.71, "magnetic_order": "none", "formation_energy_with_spin_orbit_eV_per_atom": -2.525, "band_gap_with_spin_orbit_eV": 4.44, "least_direct_gap_with_spin_orbit_eV": 4.6, "dimensions_of_bonding": 3, "is_polar": false, "nearest_neighbours_Å": {"Cd–F": 2.18, "K–F": 2.53, "Tl–F": 3.11}, "neighbours": {"K": "9 F (1 at 2.53, 4 at 2.88 and 4 at 3.13 Å)", "Tl": "12 F at 3.11 Å [TlF₁₂ cuboctahedron]", "Cd": "6 F (1 at 2.18, 4 at 2.20 and 1 at 2.22 Å) [CdF₆ octahedron]", "F1": "2 Cd at 2.22 Å (180° apart) and 4 Tl at 3.11 Å", "F2": "1 Cd at 2.18 Å and 5 K (1 at 2.53 and 4 at 3.13 Å)", "F3": "2 Cd at 2.20 Å (179° apart), 2 K at 2.88 Å and 2 Tl at 3.11 Å"}, "shortest_distances_of_other_pairs_Å": {"K–Cd": 3.61, "Tl–Cd": 3.82}, "lowest_mixture_of_other_formulas": [{"formula": "KCdF3", "space_group": "Pnma", "share_of_atoms": 0.833, "formation_energy_eV_per_atom": -2.707, "structure_is_from": "the Materials Project"}, {"formula": "TlF", "space_group": "Pbcm", "share_of_atoms": 0.167, "formation_energy_eV_per_atom": -1.882, "structure_is_from": "the Materials Project"}], "energy_above_that_mixture_meV_per_atom": 26}, "notes_on_the_results": {"notes": ["Through its 12 F, Tl shares faces with 4 Tl and 8 Cd, and corners with 4 Tl. Through its 6 F, Cd shares faces with 4 Tl, and corners with 5 Cd (Cd–F–Cd 179 to 180°). That count leaves out K.", "No moments survive from a start with parallel spins.", "The band gap is indirect, from the zone-boundary point k = (0.5, 0.5, 0.5) to the zone-boundary point k = (0, 0, 1). The least direct gap lies at the zone-boundary point k = (0.5, 0, 0.5). Here k is in the reciprocal axes of the conventional cell."]}, "run_times": {"relaxation_and_ground_state": ["The learned potential PET-MAD, first guess at the structure, which DFT may not use (12 atoms): 11 s on 4 vCPUs (AMD EPYC).", "Our DFT code, r²SCAN single point, 2 runs (12 atoms): 5 s (25 k-points) and 12 s (64 k-points, spin-polarised) on 4 vCPUs (Intel Xeon).", "Our DFT code, r²SCAN relaxation (12 atoms, 64 k-points, 5 steps): 8 s on 4 vCPUs (Intel Xeon).", "Our DFT code, r²SCAN relaxation (12 atoms, 243 k-points, 2 steps): 9 s on 16 vCPUs (Intel Xeon).", "Our DFT code, r²SCAN single point with band energies, 2 runs (12 atoms, 64 k-points): 10 s (bands at 48 k-points) and 10 s (bands at 25 k-points) on 4 vCPUs (Intel Xeon).", "Our DFT code, r²SCAN+SOC single point with band energies (12 atoms, 25 k-points, bands at 9 k-points): 20 s on 4 vCPUs (Intel Xeon).", "Our DFT code, r²SCAN+SOC single point with band energies (12 atoms, 25 k-points, with a search for the band edges over many further k-points): 5 s on 16 vCPUs (AMD EPYC).", "Together these used 8.8 vCPU-minutes."]}}